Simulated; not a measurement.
{"molecule": "NMe2Pr", "what": "How N,N-dimethylpropylamine ionises, takes up an electron and breaks into ions, in the gas", "formula": "C5H13N", "smiles": "CCCN(C)C", "about": "Each species is calculated as one molecule in vacuum, in its lowest form found. Molecules are chosen to fill series, and some have never been made.", "method": {"program": "PySCF 2.15.1, with density fitting. Our own code converges most of its orbitals, by direct minimisation, moves the atoms, and does some of its sums in a faster order.", "structures": "Relaxed in ωB97X-D3(BJ) and def2-TZVP (def2-SVP on C and H past 12 atoms), with core potentials beyond Kr, and with diffuse s and p functions for an anion. Differences of its forces gave the harmonic vibrations. Hirshfeld's charges and spins rest on spherical, spin-restricted Hartree–Fock atoms in their ground configurations, with fractional fillings.", "search": "A neutral's shapes, conformers and spins were searched with the learned potential OrbMol-v2, and then with DFT. Each ion was relaxed in its likely spins, first in def2-SVP, from the neutral's structure, from forms that the potential proposed and, with up to 8 atoms, from stretched and bent ones. NMe2⁺ also started with a hydrogen moved on to the radical's N, O or S. An ion is given in the lowest form that any start reached, even if its bonds changed. Other isomers weren't searched for, and may lie lower.", "energies": "Differences of single points on those structures, with all electrons and scalar relativity (X2C), in x2c-TZVPPall with diffuse s, p and d functions (on H, x2c-TZVPall with a diffuse s). Each electronic state is the lowest found in ωB97X-D3(BJ), and the other methods start from it. Open shells are unrestricted, and so is a singlet where that was found to lower it. The main method is ωB97M-V, whose VV10 term is added after convergence, and B2GP-PLYP is a double hybrid. Each species has the spin that is lowest in ωB97M-V, unless all three other functionals put another lower. PBE0, and r²SCAN more so, tend to spread a hole or an extra electron too widely, which makes such ions too stable. An anion counts only if it holds its electron, in ωB97M-V and at its own structure, since the energy of one that doesn't depends on the basis.", "CCSD(T)": "On BHandHLYP's determinant of the same state, in x2c-QZVPPall with diffuse s to f functions (on H, x2c-TZVPPall with diffuse s and p). The empty orbitals are cut to the natural ones with fillings over about 10⁻⁴, and MP2 adds the rest. The valence is correlated, with the outer core of groups 1 to 12 and the filled d shell of groups 13 and 14. It isn't extrapolated to a complete basis.", "shared_terms": "Every method's value includes the same spin–orbit shift, from two-component X2C with Boettger's screening, in a split-valence basis, with 30% exact and 70% non-collinear Slater exchange, whose spin part is scaled where a transition metal's spin would otherwise change. In tests that scaling itself lowered a state by up to 0.14 eV (2% of an ionisation energy), and which states had it isn't recorded. The shift can also miss much of a degenerate level's lowering, which matters most in small radicals of heavy metals. Adiabatic values and thresholds are for 0 K, with the same unscaled zero-point energies. Vertical ones have none. An affinity is positive where the anion lies below the neutral.", "neutrals_whose_search_was_refined_in_PBE0-D3(BJ)_in_dft": ["NMe2Pr", "C2H5", "nPr", "NMe2", "CH3"]}, "checks_against_measurements": ["On 58 measured vertical ionisation energies of main-group molecules (all closed-shell, and mostly halides, hydrides and organics), ωB97M-V is off by a mean of 0.14 eV (1.3%), which passes the limit of 3% that was set beforehand, as do its trends. Its mean signed error is -0.7%, and its largest is 0.64 eV. Its differences between related molecules are 8% off, and 123 of the 123 that are clearly not zero have the right sign. The other methods' mean errors are PBE0-D3(BJ) 2.6% on 58, r²SCAN-D4 3.9% on 58, B2GP-PLYP-D3(BJ) 1.5% on 58, CCSD(T) 0.8% on 57.", "On 34 measured adiabatic ionisation energies of main-group molecules (mostly small hydrides, halides and alkyls, and none of Ga, In, Sn or Zn), ωB97M-V is off by a mean of 0.16 eV (1.6%), which passes the limit of 3% that was set beforehand, as do its trends. Its mean signed error is -1.5%, and its largest is 0.49 eV. Its differences between related molecules are 6% off, and 62 of the 63 that are clearly not zero have the right sign. The other methods' mean errors are PBE0-D3(BJ) 2.0% on 52, r²SCAN-D4 2.6% on 52, B2GP-PLYP-D3(BJ) 1.4% on 52, CCSD(T) 0.7% on 52. Cases that ωB97M-V was probably fitted to don't count for it.", "On 16 measured thresholds of dissociative ionisation (of halomethanes, three hydrides and three carbonyls), ωB97M-V is off by a mean of 0.25 eV (2.1%), which passes the limit of 3% that was set beforehand, as do its trends. Its mean signed error is -2.1%, and its largest is 0.86 eV. Its differences between related molecules are 8% off, and 20 of the 21 that are clearly not zero have the right sign. The other methods' mean errors are PBE0-D3(BJ) 0.8% on 16, r²SCAN-D4 2.1% on 16, B2GP-PLYP-D3(BJ) 4.0% on 16, CCSD(T) 1.0% on 14.", "Vertical affinities and the other thresholds have no check of their own."], "check_of_the_search": "120 of these molecules, of up to 25 atoms, were drawn at random and calculated again from other starts, with twice the search. Of 63 main-group ones, 59 kept their ionisation energies and adiabatic affinity within 0.05 eV (about 0.5% of an ionisation energy), and in 1 a value changed by over 0.2 eV or only one search found the ion. Of 57 with a transition metal, 54 kept their ionisation energies and adiabatic affinity within 0.05 eV (about 0.5% of an ionisation energy), and in none a value changed by over 0.2 eV or only one search found the ion.", "check_in_a_second_code": "Psi4 1.11 repeated ωB97M-V's single points for 56 small molecules drawn at random, from its own first guess and with no search for the electronic state. Of 99 adiabatic ionisation energies and affinities, 88 agree within 0.02 eV (about 0.2% of an ionisation energy, or 1% of an affinity), and 9 differ by over 0.1 eV. In 8 of those Psi4's total energies are the higher, as they would be if it stopped in a higher state. The median difference is 0.3 meV. ", "ionisation": {"vertical_ionisation_energy": {"eV": {"ωB97M-V": 8.28, "PBE0-D3(BJ)": 8.11, "r²SCAN-D4": 8.01, "B2GP-PLYP-D3(BJ)": 8.26, "CCSD(T)": 8.36}, "agreement": "They agree on its sign, and span 0.35 eV (4% of ωB97M-V's).", "of_which_eV": {"spin–orbit": 0.0}}, "adiabatic_ionisation_energy": {"eV": {"ωB97M-V": 7.54, "PBE0-D3(BJ)": 7.36, "r²SCAN-D4": 7.27, "B2GP-PLYP-D3(BJ)": 7.51, "CCSD(T)": 7.63}, "agreement": "They agree on its sign, and span 0.36 eV (5% of ωB97M-V's).", "of_which_eV": {"zero-point": -0.03, "spin–orbit": 0.0}}, "the_ion's_relaxation_from_the_neutral's_structure_in_ωB97M-V_eV": -0.71, "the_orbital_that_is_emptied_in_ωB97M-V": {"percent_on": {"N 2p": 67, "H 1s": 22, "C 2p": 6, "N 2s": 4}, "rms_radius_Å": 1.5, "without_that_electron_it_is_a": "doublet"}}, "attachment": {"notes": ["At the neutral's structure, NMe2Pr⁻ isn't bound in these calculations, so no vertical affinity is given.", "No form of NMe2Pr⁻ was found that holds its electron and lies less than 1 eV above NMe2Pr, in ωB97X-D3(BJ) and without zero-point energy."]}, "breaking": {"a_threshold_is": "The least energy that an electron has to bring, for two parts at rest in their lowest forms. An ion can appear later than that, since no barrier or rate of breaking is calculated, and attachment happens only at the molecule's resonances, which aren't calculated either. A negative threshold means that the step gives out energy. To break a bond into neutrals or an ion pair, an electron usually has to excite the molecule first, which can take several eV more than the energy given. Only the breaks that are listed were calculated, and another, such as one within a ligand or the loss of H2 or HX, may need less.", "breaks": [{"parts": [{"species": "CH2NMe2", "name": "dimethylaminomethyl radical", "spins": {"CH2NMe2": "doublet", "CH2NMe2⁺": "singlet", "CH2NMe2⁻": "singlet"}, "in_ωB97M-V_eV": {"adiabatic ionisation energy": 5.52, "adiabatic electron affinity": -0.33}}, {"species": "C2H5", "name": "ethyl radical", "spins": {"C2H5": "doublet", "C2H5⁺": "singlet", "C2H5⁻": "singlet"}, "in_ωB97M-V_eV": {"adiabatic ionisation energy": 7.99, "adiabatic electron affinity": -0.24}}], "thresholds": [{"bond dissociation energy at 0 K": "NMe2Pr → CH2NMe2 + C2H5", "eV": {"ωB97M-V": 3.34, "PBE0-D3(BJ)": 3.2, "r²SCAN-D4": 2.97, "B2GP-PLYP-D3(BJ)": 3.24, "CCSD(T)": 3.4}, "agreement": "They agree on its sign, and span 0.43 eV (13% of ωB97M-V's).", "of_which_eV": {"zero-point": -0.31, "spin–orbit": 0.0}}, {"dissociative ionisation": "e⁻ + NMe2Pr → CH2NMe2⁺ + C2H5 + 2 e⁻", "eV": {"ωB97M-V": 8.85, "PBE0-D3(BJ)": 8.82, "r²SCAN-D4": 8.65, "B2GP-PLYP-D3(BJ)": 8.72, "CCSD(T)": 8.86}, "agreement": "They agree on its sign, and span 0.21 eV (2% of ωB97M-V's).", "of_which_eV": {"zero-point": -0.2, "spin–orbit": 0.0}, "dissociation_energy_of_NMe2Pr⁺_into_these_in_ωB97M-V_eV": 1.31}, {"dissociative ionisation": "e⁻ + NMe2Pr → CH2NMe2 + C2H5⁺ + 2 e⁻", "eV": {"ωB97M-V": 11.33, "PBE0-D3(BJ)": 11.36, "r²SCAN-D4": 11.26, "B2GP-PLYP-D3(BJ)": 11.33, "CCSD(T)": 11.49}, "agreement": "They agree on its sign, and span 0.23 eV (2% of ωB97M-V's).", "of_which_eV": {"zero-point": -0.28, "spin–orbit": 0.0}, "dissociation_energy_of_NMe2Pr⁺_into_these_in_ωB97M-V_eV": 3.79}, {"dissociative attachment": "e⁻ + NMe2Pr → CH2NMe2⁻ + C2H5", "eV": {"ωB97M-V": 3.67, "PBE0-D3(BJ)": 3.65, "r²SCAN-D4": 3.38, "B2GP-PLYP-D3(BJ)": 3.62, "CCSD(T)": 3.61}, "agreement": "They agree on its sign, and span 0.29 eV (8% of ωB97M-V's).", "of_which_eV": {"zero-point": -0.39, "spin–orbit": 0.0}}, {"dissociative attachment": "e⁻ + NMe2Pr → CH2NMe2 + C2H5⁻", "eV": {"ωB97M-V": 3.58, "PBE0-D3(BJ)": 3.58, "r²SCAN-D4": 3.41, "B2GP-PLYP-D3(BJ)": 3.58, "CCSD(T)": 3.62}, "agreement": "They agree on its sign, and span 0.21 eV (6% of ωB97M-V's).", "of_which_eV": {"zero-point": -0.35, "spin–orbit": 0.0}}, {"ion pair": "e⁻ + NMe2Pr → CH2NMe2⁺ + C2H5⁻ + e⁻", "eV": {"ωB97M-V": 9.09, "PBE0-D3(BJ)": 9.21, "r²SCAN-D4": 9.09, "B2GP-PLYP-D3(BJ)": 9.06, "CCSD(T)": 9.08}, "agreement": "They agree on its sign, and span 0.15 eV (2% of ωB97M-V's).", "of_which_eV": {"zero-point": -0.24, "spin–orbit": 0.0}}]}, {"parts": [{"species": "nPr", "name": "propyl radical", "spins": {"nPr": "doublet", "nPr⁺": "singlet", "nPr⁻": "singlet"}, "in_ωB97M-V_eV": {"adiabatic ionisation energy, to nPr⁺ (rearranged)": 7.09, "adiabatic electron affinity": -0.07}, "notes": ["nPr⁺ has 1 stretched or broken C–H bond (1.97 Å) and 1 new C–H contact at a bonding distance (1.12 Å).", "In the search's def2-SVP, the lowest form with the neutral's bonds is a singlet 0.4 eV higher, which may not be a minimum."]}, {"species": "NMe2", "name": "dimethylaminyl radical", "spins": {"NMe2": "doublet", "NMe2⁺": "singlet", "NMe2⁻": "singlet"}, "in_ωB97M-V_eV": {"adiabatic ionisation energy, to NMe2⁺ (rearranged)": 5.76, "adiabatic electron affinity": 0.47}, "notes": ["NMe2⁺ has 1 stretched or broken C–H bond (1.97 Å) and 1 new N–H contact at a bonding distance (1.02 Å).", "In the search's def2-SVP, the lowest form with the neutral's bonds is a triplet 3.2 eV higher, which may not be a minimum."]}], "thresholds": [{"bond dissociation energy at 0 K": "NMe2Pr → nPr + NMe2", "eV": {"ωB97M-V": 3.27, "PBE0-D3(BJ)": 3.12, "r²SCAN-D4": 2.87, "B2GP-PLYP-D3(BJ)": 3.2, "CCSD(T)": 3.33}, "agreement": "They agree on its sign, and span 0.46 eV (14% of ωB97M-V's).", "of_which_eV": {"zero-point": -0.33, "spin–orbit": 0.0}}, {"dissociative ionisation": "e⁻ + NMe2Pr → nPr⁺ (rearranged) + NMe2 + 2 e⁻", "eV": {"ωB97M-V": 10.36, "PBE0-D3(BJ)": 10.32, "r²SCAN-D4": 10.11, "B2GP-PLYP-D3(BJ)": 10.39, "CCSD(T)": 10.61}, "agreement": "They agree on its sign, and span 0.50 eV (5% of ωB97M-V's).", "of_which_eV": {"zero-point": -0.32, "spin–orbit": 0.0}, "dissociation_energy_of_NMe2Pr⁺_into_these_in_ωB97M-V_eV": 2.82}, {"dissociative ionisation": "e⁻ + NMe2Pr → nPr + NMe2⁺ (rearranged) + 2 e⁻", "eV": {"ωB97M-V": 9.03, "PBE0-D3(BJ)": 9.0, "r²SCAN-D4": 8.86, "B2GP-PLYP-D3(BJ)": 8.93, "CCSD(T)": 9.07}, "agreement": "They agree on its sign, and span 0.21 eV (2% of ωB97M-V's).", "of_which_eV": {"zero-point": -0.18, "spin–orbit": 0.0}, "dissociation_energy_of_NMe2Pr⁺_into_these_in_ωB97M-V_eV": 1.49}, {"dissociative attachment": "e⁻ + NMe2Pr → nPr⁻ + NMe2", "eV": {"ωB97M-V": 3.35, "PBE0-D3(BJ)": 3.3, "r²SCAN-D4": 3.08, "B2GP-PLYP-D3(BJ)": 3.34, "CCSD(T)": 3.35}, "agreement": "They agree on its sign, and span 0.27 eV (8% of ωB97M-V's).", "of_which_eV": {"zero-point": -0.37, "spin–orbit": 0.0}}, {"dissociative attachment": "e⁻ + NMe2Pr → nPr + NMe2⁻", "eV": {"ωB97M-V": 2.81, "PBE0-D3(BJ)": 2.72, "r²SCAN-D4": 2.46, "B2GP-PLYP-D3(BJ)": 2.74, "CCSD(T)": 2.82}, "agreement": "They agree on its sign, and span 0.36 eV (13% of ωB97M-V's).", "of_which_eV": {"zero-point": -0.41, "spin–orbit": 0.0}}, {"ion pair": "e⁻ + NMe2Pr → nPr⁻ + NMe2⁺ (rearranged) + e⁻", "eV": {"ωB97M-V": 9.1, "PBE0-D3(BJ)": 9.19, "r²SCAN-D4": 9.07, "B2GP-PLYP-D3(BJ)": 9.07, "CCSD(T)": 9.09}, "agreement": "They agree on its sign, and span 0.12 eV (1% of ωB97M-V's).", "of_which_eV": {"zero-point": -0.23, "spin–orbit": 0.0}}]}, {"parts": [{"species": "(CH3)2NCHCH2CH3", "spins": {"(CH3)2NCHCH2CH3": "doublet", "(CH3)2NCHCH2CH3⁺": "singlet", "(CH3)2NCHCH2CH3⁻": "singlet"}, "in_ωB97M-V_eV": {"adiabatic ionisation energy": 5.02, "adiabatic electron affinity": -0.26}}, {"species": "H", "name": "hydrogen atom", "spins": {"H": "doublet", "H⁺": "singlet", "H⁻": "singlet"}, "in_ωB97M-V_eV": {"adiabatic ionisation energy": 13.45, "adiabatic electron affinity": 0.76}}], "thresholds": [{"bond dissociation energy at 0 K": "NMe2Pr → (CH3)2NCHCH2CH3 + H", "eV": {"ωB97M-V": 3.87, "PBE0-D3(BJ)": 3.7, "r²SCAN-D4": 3.66, "B2GP-PLYP-D3(BJ)": 3.8, "CCSD(T)": 3.92}, "agreement": "They agree on its sign, and span 0.26 eV (7% of ωB97M-V's).", "of_which_eV": {"zero-point": -0.37, "spin–orbit": 0.0}}, {"dissociative ionisation": "e⁻ + NMe2Pr → (CH3)2NCHCH2CH3⁺ + H + 2 e⁻", "eV": {"ωB97M-V": 8.89, "PBE0-D3(BJ)": 8.81, "r²SCAN-D4": 8.82, "B2GP-PLYP-D3(BJ)": 8.79, "CCSD(T)": 8.93}, "agreement": "They agree on its sign, and span 0.14 eV (2% of ωB97M-V's).", "of_which_eV": {"zero-point": -0.29, "spin–orbit": 0.0}, "dissociation_energy_of_NMe2Pr⁺_into_these_in_ωB97M-V_eV": 1.35}, {"dissociative ionisation": "e⁻ + NMe2Pr → (CH3)2NCHCH2CH3 + H⁺ + 2 e⁻", "eV": {"ωB97M-V": 17.32, "PBE0-D3(BJ)": 17.34, "r²SCAN-D4": 17.27, "B2GP-PLYP-D3(BJ)": 17.38, "CCSD(T)": 17.52}, "agreement": "They agree on its sign, and span 0.25 eV (1% of ωB97M-V's).", "of_which_eV": {"zero-point": -0.37, "spin–orbit": 0.0}, "dissociation_energy_of_NMe2Pr⁺_into_these_in_ωB97M-V_eV": 9.78}, {"dissociative attachment": "e⁻ + NMe2Pr → (CH3)2NCHCH2CH3⁻ + H", "eV": {"ωB97M-V": 4.13, "PBE0-D3(BJ)": 4.1, "r²SCAN-D4": 4.01, "B2GP-PLYP-D3(BJ)": 4.1, "CCSD(T)": 4.06}, "agreement": "They agree on its sign, and span 0.12 eV (3% of ωB97M-V's).", "of_which_eV": {"zero-point": -0.45, "spin–orbit": 0.0}}, {"dissociative attachment": "e⁻ + NMe2Pr → (CH3)2NCHCH2CH3 + H⁻", "eV": {"ωB97M-V": 3.11, "PBE0-D3(BJ)": 3.12, "r²SCAN-D4": 2.99, "B2GP-PLYP-D3(BJ)": 3.29, "CCSD(T)": 3.2}, "agreement": "They agree on its sign, and span 0.30 eV (10% of ωB97M-V's).", "of_which_eV": {"zero-point": -0.37, "spin–orbit": 0.0}}, {"ion pair": "e⁻ + NMe2Pr → (CH3)2NCHCH2CH3⁺ + H⁻ + e⁻", "eV": {"ωB97M-V": 8.13, "PBE0-D3(BJ)": 8.23, "r²SCAN-D4": 8.15, "B2GP-PLYP-D3(BJ)": 8.28, "CCSD(T)": 8.21}, "agreement": "They agree on its sign, and span 0.15 eV (2% of ωB97M-V's).", "of_which_eV": {"zero-point": -0.29, "spin–orbit": 0.0}}]}, {"parts": [{"species": "CH3NCH2CH2CH3", "spins": {"CH3NCH2CH2CH3": "doublet", "CH3NCH2CH2CH3⁺": "singlet", "CH3NCH2CH2CH3⁻": "singlet"}, "in_ωB97M-V_eV": {"adiabatic ionisation energy, to CH3NCH2CH2CH3⁺ (rearranged)": 5.09, "adiabatic electron affinity": 0.61}, "notes": ["CH3NCH2CH2CH3⁺ has 1 stretched or broken C–H bond (1.97 Å) and 1 new N–H contact at a bonding distance (1.02 Å).", "In the search's def2-SVP, the lowest form with the neutral's bonds is a triplet 3.6 eV higher, which may not be a minimum."]}, {"species": "CH3", "name": "methyl radical", "spins": {"CH3": "doublet", "CH3⁺": "singlet", "CH3⁻": "singlet"}, "in_ωB97M-V_eV": {"adiabatic ionisation energy": 9.74, "adiabatic electron affinity": 0.05}}], "thresholds": [{"bond dissociation energy at 0 K": "NMe2Pr → CH3NCH2CH2CH3 + CH3", "eV": {"ωB97M-V": 3.25, "PBE0-D3(BJ)": 3.12, "r²SCAN-D4": 2.85, "B2GP-PLYP-D3(BJ)": 3.17, "CCSD(T)": 3.27}, "agreement": "They agree on its sign, and span 0.42 eV (13% of ωB97M-V's).", "of_which_eV": {"zero-point": -0.36, "spin–orbit": 0.0}}, {"dissociative ionisation": "e⁻ + NMe2Pr → CH3NCH2CH2CH3⁺ (rearranged) + CH3 + 2 e⁻", "eV": {"ωB97M-V": 8.34, "PBE0-D3(BJ)": 8.28, "r²SCAN-D4": 8.1, "B2GP-PLYP-D3(BJ)": 8.24, "CCSD(T)": 8.39}, "agreement": "They agree on its sign, and span 0.29 eV (3% of ωB97M-V's).", "of_which_eV": {"zero-point": -0.24, "spin–orbit": 0.0}, "dissociation_energy_of_NMe2Pr⁺_into_these_in_ωB97M-V_eV": 0.8}, {"dissociative ionisation": "e⁻ + NMe2Pr → CH3NCH2CH2CH3 + CH3⁺ + 2 e⁻", "eV": {"ωB97M-V": 12.98, "PBE0-D3(BJ)": 13.11, "r²SCAN-D4": 13.0, "B2GP-PLYP-D3(BJ)": 12.94, "CCSD(T)": 13.08}, "agreement": "They agree on its sign, and span 0.17 eV (1% of ωB97M-V's).", "of_which_eV": {"zero-point": -0.32, "spin–orbit": 0.0}, "dissociation_energy_of_NMe2Pr⁺_into_these_in_ωB97M-V_eV": 5.44}, {"dissociative attachment": "e⁻ + NMe2Pr → CH3NCH2CH2CH3⁻ + CH3", "eV": {"ωB97M-V": 2.64, "PBE0-D3(BJ)": 2.59, "r²SCAN-D4": 2.3, "B2GP-PLYP-D3(BJ)": 2.56, "CCSD(T)": 2.6}, "agreement": "They agree on its sign, and span 0.34 eV (13% of ωB97M-V's).", "of_which_eV": {"zero-point": -0.44, "spin–orbit": 0.0}}, {"dissociative attachment": "e⁻ + NMe2Pr → CH3NCH2CH2CH3 + CH3⁻", "eV": {"ωB97M-V": 3.2, "PBE0-D3(BJ)": 3.19, "r²SCAN-D4": 2.98, "B2GP-PLYP-D3(BJ)": 3.22, "CCSD(T)": 3.21}, "agreement": "They agree on its sign, and span 0.24 eV (8% of ωB97M-V's).", "of_which_eV": {"zero-point": -0.39, "spin–orbit": 0.0}}, {"ion pair": "e⁻ + NMe2Pr → CH3NCH2CH2CH3⁺ (rearranged) + CH3⁻ + e⁻", "eV": {"ωB97M-V": 8.28, "PBE0-D3(BJ)": 8.35, "r²SCAN-D4": 8.23, "B2GP-PLYP-D3(BJ)": 8.29, "CCSD(T)": 8.33}, "agreement": "They agree on its sign, and span 0.12 eV (1% of ωB97M-V's).", "of_which_eV": {"zero-point": -0.27, "spin–orbit": 0.0}}]}, {"parts": [{"species": "(CH3)2NCH2CH2", "spins": {"(CH3)2NCH2CH2": "doublet", "(CH3)2NCH2CH2⁺": "singlet", "(CH3)2NCH2CH2⁻": "singlet"}, "in_ωB97M-V_eV": {"adiabatic ionisation energy, to (CH3)2NCH2CH2⁺ (rearranged)": 4.66, "adiabatic electron affinity": 0.22}, "notes": ["(CH3)2NCH2CH2⁺ has 1 stretched or broken C–H bond (2.10 Å) and 1 new C–H contact at a bonding distance (1.10 Å).", "In the search's def2-SVP, the lowest form with the neutral's bonds is a singlet 3.0 eV higher, which may not be a minimum."]}, {"species": "CH3", "name": "methyl radical", "spins": {"CH3": "doublet", "CH3⁺": "singlet", "CH3⁻": "singlet"}, "in_ωB97M-V_eV": {"adiabatic ionisation energy": 9.74, "adiabatic electron affinity": 0.05}}], "thresholds": [{"bond dissociation energy at 0 K": "NMe2Pr → (CH3)2NCH2CH2 + CH3", "eV": {"ωB97M-V": 3.79, "PBE0-D3(BJ)": 3.67, "r²SCAN-D4": 3.38, "B2GP-PLYP-D3(BJ)": 3.67, "CCSD(T)": 3.76}, "agreement": "They agree on its sign, and span 0.41 eV (11% of ωB97M-V's).", "of_which_eV": {"zero-point": -0.39, "spin–orbit": 0.0}}, {"dissociative ionisation": "e⁻ + NMe2Pr → (CH3)2NCH2CH2⁺ (rearranged) + CH3 + 2 e⁻", "eV": {"ωB97M-V": 8.44, "PBE0-D3(BJ)": 8.39, "r²SCAN-D4": 8.19, "B2GP-PLYP-D3(BJ)": 8.3, "CCSD(T)": 8.45}, "agreement": "They agree on its sign, and span 0.26 eV (3% of ωB97M-V's).", "of_which_eV": {"zero-point": -0.26, "spin–orbit": 0.0}, "dissociation_energy_of_NMe2Pr⁺_into_these_in_ωB97M-V_eV": 0.9}, {"dissociative ionisation": "e⁻ + NMe2Pr → (CH3)2NCH2CH2 + CH3⁺ + 2 e⁻", "eV": {"ωB97M-V": 13.52, "PBE0-D3(BJ)": 13.66, "r²SCAN-D4": 13.53, "B2GP-PLYP-D3(BJ)": 13.44, "CCSD(T)": 13.57}, "agreement": "They agree on its sign, and span 0.22 eV (2% of ωB97M-V's).", "of_which_eV": {"zero-point": -0.34, "spin–orbit": 0.0}, "dissociation_energy_of_NMe2Pr⁺_into_these_in_ωB97M-V_eV": 5.98}, {"dissociative attachment": "e⁻ + NMe2Pr → (CH3)2NCH2CH2⁻ + CH3", "eV": {"ωB97M-V": 3.57, "PBE0-D3(BJ)": 3.59, "r²SCAN-D4": 3.31, "B2GP-PLYP-D3(BJ)": 3.53, "CCSD(T)": 3.51}, "agreement": "They agree on its sign, and span 0.28 eV (8% of ωB97M-V's).", "of_which_eV": {"zero-point": -0.43, "spin–orbit": 0.0}}, {"dissociative attachment": "e⁻ + NMe2Pr → (CH3)2NCH2CH2 + CH3⁻", "eV": {"ωB97M-V": 3.73, "PBE0-D3(BJ)": 3.74, "r²SCAN-D4": 3.51, "B2GP-PLYP-D3(BJ)": 3.71, "CCSD(T)": 3.71}, "agreement": "They agree on its sign, and span 0.23 eV (6% of ωB97M-V's).", "of_which_eV": {"zero-point": -0.42, "spin–orbit": 0.0}}, {"ion pair": "e⁻ + NMe2Pr → (CH3)2NCH2CH2⁺ (rearranged) + CH3⁻ + e⁻", "eV": {"ωB97M-V": 8.39, "PBE0-D3(BJ)": 8.46, "r²SCAN-D4": 8.32, "B2GP-PLYP-D3(BJ)": 8.35, "CCSD(T)": 8.39}, "agreement": "They agree on its sign, and span 0.14 eV (2% of ωB97M-V's).", "of_which_eV": {"zero-point": -0.29, "spin–orbit": 0.0}}]}], "notes": ["In ωB97M-V the lowest dissociative ionisation here is e⁻ + NMe2Pr → CH3NCH2CH2CH3⁺ (rearranged) + CH3 + 2 e⁻, at 8.34 eV. It's the lowest in the other methods too.", "Of the thresholds given, the lowest whose ion keeps its own bonds is e⁻ + NMe2Pr → CH2NMe2⁺ + C2H5 + 2 e⁻, at 8.85 eV.", "In ωB97M-V the lowest dissociative attachment here is e⁻ + NMe2Pr → CH3NCH2CH2CH3⁻ + CH3, at 2.64 eV. It's the lowest in the other methods too."]}, "structures": [{"species": "NMe2Pr", "spin": "singlet", "in_ωB97X-D3(BJ)": {"parts": [{"part": "CH3", "count": 1, "distances_Å": {"C–H": [1.1, 1.102, 1.103]}, "Hirshfeld_charge_e": 0.0}, {"part": "CH2", "count": 1, "distances_Å": {"C–C": 1.527, "C–H": [1.103, 1.104]}, "Hirshfeld_charge_e": 0.0}, {"part": "CH2", "count": 1, "distances_Å": {"C–C": 1.529, "C–H": [1.103, 1.115]}, "Hirshfeld_charge_e": 0.04}, {"part": "N", "count": 1, "distances_Å": {"C–N": [1.452, 1.452, 1.459]}, "Hirshfeld_charge_e": -0.16}, {"part": "CH3", "count": 2, "distances_Å": {"C–H": [1.101, 1.101, 1.113]}, "Hirshfeld_charge_e": 0.05}], "zero_point_energy_eV": 4.863, "atoms_Å": "C 0.000 0.000 0.000; C -0.677 -0.027 -1.369; C -1.898 -0.947 -1.425; N -2.916 -0.646 -0.423; C -3.928 -1.687 -0.383; C -3.522 0.659 -0.620; H 0.896 0.640 -0.011; H 0.311 -1.013 0.305; H -0.686 0.376 0.774; H -0.956 0.996 -1.672; H 0.036 -0.377 -2.135; H -2.332 -0.922 -2.451; H -1.564 -1.984 -1.249; H -4.653 -1.475 0.418; H -4.489 -1.778 -1.340; H -3.458 -2.659 -0.170; H -4.282 0.833 0.158; H -4.017 0.756 -1.612; H -2.770 1.455 -0.533"}}, {"species": "NMe2Pr⁺", "spin": "doublet", "⟨S²⟩_in_ωB97M-V": 0.75, "starts_relaxed": {"by the learned potential": 56, "by DFT": 3}, "in_ωB97X-D3(BJ)": {"parts": [{"part": "CH3", "count": 1, "distances_Å": {"C–H": [1.099, 1.102, 1.103]}, "Hirshfeld_charge_e": 0.07, "Hirshfeld_spin": 0.01}, {"part": "CH2", "count": 1, "distances_Å": {"C–C": 1.526, "C–H": [1.102, 1.102]}, "Hirshfeld_charge_e": 0.09, "Hirshfeld_spin": 0.06}, {"part": "CH2", "count": 1, "distances_Å": {"C–C": 1.544, "C–H": [1.099, 1.103]}, "Hirshfeld_charge_e": 0.19, "Hirshfeld_spin": 0.07}, {"part": "N", "count": 1, "distances_Å": {"C–N": [1.444, 1.444, 1.45]}, "Hirshfeld_charge_e": 0.1, "Hirshfeld_spin": 0.64}, {"part": "CH3", "count": 2, "distances_Å": {"C–H": [1.097, 1.101, 1.106]}, "Hirshfeld_charge_e": 0.28, "Hirshfeld_spin": 0.12}], "zero_point_energy_eV": 4.835, "atoms_Å": "C 0.000 0.000 0.000; C -0.304 0.818 -1.251; C -1.565 0.352 -2.011; N -2.749 0.462 -1.181; C -3.390 -0.729 -0.676; C -3.259 1.761 -0.810; H 0.950 0.328 0.445; H 0.100 -1.073 -0.231; H -0.775 0.117 0.776; H -0.399 1.889 -1.009; H 0.522 0.740 -1.976; H -1.726 0.988 -2.897; H -1.468 -0.696 -2.327; H -4.127 -0.473 0.096; H -3.894 -1.237 -1.519; H -2.623 -1.411 -0.279; H -3.053 1.927 0.263; H -4.352 1.773 -0.949; H -2.783 2.546 -1.408"}}], "run_times": ["ωB97X-D3(BJ) relaxations of a neutral species, with its vibrations, and its single points in four functionals and with spin–orbit coupling, and its ions at that structure, its Hartree–Fock orbitals and its dipole in small fields, in PySCF, 2 runs (18 to 19 atoms): 454 to 627 s each on 8 vCPUs (AMD EPYC).", "CCSD(T) in a quadruple-zeta basis, in PySCF, 8 runs (18 to 19 atoms): 272 to 2,467 s each on 16 vCPUs (AMD EPYC, Intel Xeon).", "search over the ions' shapes, conformers and spins, with the learned potential OrbMol-v2, 9 runs (4 to 19 atoms): 24 to 289 s each on 4 vCPUs (AMD EPYC).", "ωB97X-D3(BJ) relaxations of a cation, with its vibrations, and its single points in four functionals and with spin–orbit coupling, in PySCF, 2 runs (18 to 19 atoms): 273 to 850 s each on 8 vCPUs (AMD EPYC, Intel Xeon).", "ωB97X-D3(BJ) relaxations of an anion, in PySCF (19 atoms): 121 s on 8 vCPUs (AMD EPYC).", "search over shapes, conformers and spins, with the learned potential OrbMol-v2, 4 runs (12 to 18 atoms): 23 to 75 s each on 4 vCPUs (AMD EPYC).", "ωB97X-D3(BJ) relaxations of a neutral species, with its vibrations, and its single points in four functionals and with spin–orbit coupling, and its ions at that structure, its Hartree–Fock orbitals and its dipole in small fields, in PySCF, 8 runs (1 to 15 atoms): 6 to 745 s each on 4 vCPUs (AMD EPYC, Intel Xeon).", "CCSD(T) in a quadruple-zeta basis, in PySCF, 14 runs (12 to 15 atoms): 62 to 829 s each on 8 vCPUs (AMD EPYC, Intel Xeon).", "ωB97X-D3(BJ) relaxations of a cation, with its vibrations, and its single points in four functionals and with spin–orbit coupling, in PySCF, 8 runs (1 to 15 atoms): 4 to 441 s each on 4 vCPUs (AMD EPYC, Intel Xeon).", "ωB97X-D3(BJ) relaxations of an anion, with its vibrations, and its single points in four functionals and with spin–orbit coupling, in PySCF, 8 runs (1 to 15 atoms): 4 to 475 s each on 4 vCPUs (AMD EPYC, Intel Xeon).", "CCSD(T) in a quadruple-zeta basis, in PySCF, 15 runs (1 to 10 atoms): 4 to 250 s each on 4 vCPUs (AMD EPYC, Intel Xeon).", "ωB97X-D3(BJ) relaxations of an anion, with its vibrations, and its single points in four functionals and with spin–orbit coupling, in PySCF (18 atoms): 440 s on 8 vCPUs (Intel Xeon)."]}